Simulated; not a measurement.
{"material": "amorphous Al₅₇Y₂₃Si₂₀ oxynitride with 10% N", "family": "silicate glasses and oxynitrides", "design": {"base": "Al", "second": "Y", "second_percent": 23, "third": "Si", "third_percent": 20, "fourth": null, "fourth_percent": 0, "nitrogen": 10}, "nominal_atomic_percent": {"Al": 22.58, "N": 6.04, "O": 54.34, "Si": 7.92, "Y": 9.11}, "method": "One cell of this glass, which learned potentials quenched from the melt and DFT then relaxed. One cell's values scatter about the glass's. Springs kept the hot anions from pairing. So fast a quench leaves more disorder than a real glass has, and the composition may really crystallise or unmix. VASP then calculated the cells in r²SCAN+rVV10 at one k-point, without spin. A cell counts as relaxed if no force is over 0.15 eV/Å. A learned potential proposes how the ions follow a strain or a field, and directions in which it slides are pinned. That can leave one cell's modulus a fifth too high. The moduli are Voigt's averages, an upper bound. Neighbours are counted within 1.32 times the cation's usual distance to its three nearest anions, and their means are over the cations. The mean bond length averages each kind of bond's median. The formation energy is from the elements' crystals and molecules, whose runs had their own cutoff and k-meshes, with no correction. The electrons' responses are plain r²SCAN's. The spectrum is of independent electrons on a finer mesh, with the empty bands raised by HSE06's shift. Tauc's line is fitted where α is 30,000 to 200,000 per cm, and no gap is given where it ends well below the cells' lowest transitions. The index is at 633 nm, from ε∞ in a finite field, with that spectrum's dispersion.", "check_against_measurements": {"summary": "Against measurements on dense films and bulk glasses of oxides and oxynitrides, this method's mean error, and its root-mean-square error in a change, were: density 1% low and 5% (45 cases); Young's modulus 18% low and 21% (29 cases); index 1% high and 3% (34 cases); dielectric constant κ 3% low and 37% (76 cases); Tauc gap 13% low and 23% (31 cases, and 1 with no value). Over amorphous materials of all sorts, they were 1% high and 2% for 50 bond lengths, and 1% high and 13% for 53 coordination numbers. No formation energy or thermal conductivity was compared.", "properties": {"density": {"bar": "met", "least_change_taken_as_resolved": "12%"}, "Young's modulus": {"bar": "missed, with an error in a change of 21% (23% among films), against a bar of 11% and 64% for predicting no change", "least_change_taken_as_resolved": "26%"}, "refractive index": {"bar": "missed, with an error in a change of 4.1% among films, against a bar of 3.5% and 19% for predicting no change", "least_change_taken_as_resolved": "7%"}, "dielectric constant κ": {"bar": "missed, with an error in a change of 37% (45% among films), against a bar of 15% and 90% for predicting no change", "least_change_taken_as_resolved": "45%"}, "Tauc gap": {"bar": "missed, with an error in a change of 23%, against a bar of 9% and 39% for predicting no change", "least_change_taken_as_resolved": "26%"}, "mean bond length": {"bar": "missed, with an error in a change of 2.7% among films, against a bar of 2% and 22% for predicting no change", "least_change_taken_as_resolved": "4%"}, "mean coordination number": {"bar": "missed, with an error in a change of 13% (15% among films), against a bar of 10% and 69% for predicting no change", "least_change_taken_as_resolved": "17%"}}}, "atoms_in_the_cell": {"Al": 23, "N": 6, "O": 55, "Si": 8, "Y": 9}, "density_g_per_cm3": 3.561, "youngs_modulus_gpa": 117.13, "mean_coordination": 4.675, "mean_bond_length_angstrom": 1.922, "formation_energy_ev_per_atom": -3.116, "bulk_modulus_gpa": 99.36, "shear_modulus_gpa": 44.928, "failures": [], "structure_from_the_learned_potential": {"cubic_cell_side_angstrom": 10.699, "positions_angstrom": {"Al": [[5.229, 10.337, 9.668], [2.879, 10.323, 8.611], [0.911, 1.027, 4.265], [8.248, 1.097, 3.463], [4.266, 5.688, 1.508], [1.739, 8.794, 5.737], [5.603, 7.934, 3.134], [4.016, 8.77, 0.875], [7.567, 8.873, 0.992], [6.063, 7.189, 9.95], [0.999, 0.504, 6.911], [0.947, 6.338, 6.165], [2.788, 7.644, 3.173], [10.47, 5.159, 8.29], [5.539, 3.224, 10.3], [1.535, 3.425, 6.539], [2.012, 4.72, 3.71], [6.263, 9.942, 5.133], [7.229, 5.531, 7.824], [10.085, 3.256, 2.829], [8.527, 0.744, 8.218], [8.068, 6.264, 2.882], [3.704, 10.479, 3.593]], "N": [[7.583, 4.533, 6.198], [1.754, 9.532, 7.414], [6.058, 9.876, 0.603], [7.356, 1.526, 1.836], [1.662, 1.797, 5.767], [4.376, 6.561, 3.189]], "O": [[3.219, 3.743, 6.985], [1.087, 3.537, 2.761], [4.566, 9.266, 2.555], [9.417, 6.227, 1.784], [8.764, 1.424, 9.893], [5.144, 5.553, 7.328], [7.783, 10.261, 4.183], [10.058, 5.413, 6.375], [4.98, 3.258, 8.674], [7.653, 7.494, 10.621], [1.523, 4.777, 5.394], [7.253, 3.333, 10.569], [4.779, 3.979, 1.023], [6.949, 5.036, 2.389], [5.348, 1.43, 10.559], [2.726, 9.056, 4.28], [3.566, 9.744, 10.163], [0.535, 3.593, 7.988], [7.272, 7.902, 2.526], [7.626, 1.852, 7.179], [7.559, 2.344, 4.486], [2.566, 5.452, 0.954], [3.581, 3.881, 3.418], [8.371, 9.631, 8.568], [2.055, 1.17, 8.424], [9.456, 3.126, 1.142], [8.796, 5.192, 8.744], [5.537, 2.93, 5.676], [2.583, 7.146, 5.984], [5.777, 8.269, 4.847], [4.827, 7.162, 0.503], [8.893, 9.958, 1.173], [7.506, 7.286, 7.457], [10.227, 0.598, 7.871], [3.142, 5.17, 9.154], [0.512, 5.241, 10.137], [4.53, 0.178, 8.138], [0.092, 8.622, 10.491], [0.1, 8.921, 2.392], [0.693, 6.638, 7.961], [9.345, 4.316, 3.988], [6.78, 9.865, 6.746], [0.559, 0.424, 0.597], [2.517, 8.159, 1.51], [4.786, 0.209, 4.943], [2.073, 3.11, 10.566], [0.367, 10.291, 5.174], [6.371, 5.55, 9.475], [10.009, 1.542, 3.454], [4.781, 1.217, 2.395], [2.291, 0.79, 3.168], [1.539, 6.388, 3.292], [0.179, 7.871, 5.66], [8.539, 6.638, 4.545], [5.842, 8.652, 8.9]], "Si": [[4.151, 4.495, 8.06], [5.915, 0.738, 1.285], [8.892, 5.175, 5.299], [7.141, 8.794, 7.859], [2.061, 4.705, 10.288], [7.141, 2.883, 6.008], [10.498, 9.756, 0.984], [8.234, 2.214, 0.523]], "Y": [[0.713, 6.897, 1.211], [9.59, 8.781, 4.185], [10.562, 8.601, 8.319], [8.281, 5.29, 0.131], [2.853, 2.473, 1.847], [4.55, 6.594, 5.548], [4.05, 1.666, 6.604], [5.809, 3.362, 3.258], [0.426, 1.901, 9.651]]}}, "structure_relaxed_by_dft": {"cubic_cell_side_angstrom": 10.676, "positions_angstrom": {"Al": [[5.225, 10.315, 9.644], [2.883, 10.294, 8.587], [0.906, 1.02, 4.237], [8.228, 1.092, 3.463], [4.263, 5.677, 1.514], [1.711, 8.795, 5.701], [5.594, 7.921, 3.142], [4.023, 8.754, 0.871], [7.555, 8.844, 0.985], [6.044, 7.15, 9.922], [0.998, 0.506, 6.882], [0.939, 6.329, 6.152], [2.78, 7.641, 3.17], [10.442, 5.15, 8.272], [5.526, 3.228, 10.27], [1.521, 3.422, 6.511], [2.006, 4.722, 3.697], [6.251, 9.925, 5.14], [7.205, 5.504, 7.807], [10.065, 3.253, 2.821], [8.501, 0.731, 8.199], [8.05, 6.254, 2.88], [3.706, 10.48, 3.575]], "N": [[7.56, 4.52, 6.187], [1.762, 9.517, 7.382], [6.04, 9.843, 0.601], [7.343, 1.51, 1.834], [1.651, 1.8, 5.736], [4.363, 6.553, 3.187]], "O": [[3.199, 3.768, 6.954], [1.086, 3.542, 2.745], [4.567, 9.252, 2.555], [9.4, 6.213, 1.786], [8.754, 1.415, 9.866], [5.146, 5.547, 7.319], [7.755, 10.235, 4.172], [10.032, 5.407, 6.38], [4.95, 3.236, 8.643], [7.634, 7.465, 10.592], [1.503, 4.775, 5.373], [7.238, 3.317, 10.547], [4.763, 3.972, 1.018], [6.92, 5.027, 2.409], [5.337, 1.43, 10.536], [2.718, 9.059, 4.261], [3.56, 9.721, 10.138], [0.536, 3.585, 7.969], [7.256, 7.887, 2.524], [7.591, 1.852, 7.18], [7.535, 2.33, 4.486], [2.56, 5.431, 0.966], [3.571, 3.876, 3.416], [8.365, 9.599, 8.586], [2.064, 1.174, 8.388], [9.437, 3.124, 1.137], [8.77, 5.167, 8.726], [5.506, 2.936, 5.66], [2.566, 7.143, 5.946], [5.765, 8.252, 4.856], [4.818, 7.136, 0.501], [8.881, 9.928, 1.163], [7.511, 7.258, 7.451], [10.199, 0.593, 7.835], [3.139, 5.173, 9.143], [0.502, 5.228, 10.115], [4.533, 0.169, 8.109], [0.104, 8.604, 10.459], [0.12, 8.91, 2.386], [0.71, 6.622, 7.95], [9.339, 4.295, 3.999], [6.82, 9.849, 6.741], [0.571, 0.436, 0.588], [2.525, 8.139, 1.501], [4.777, 0.213, 4.947], [2.067, 3.1, 10.533], [0.371, 10.262, 5.155], [6.348, 5.505, 9.462], [9.981, 1.535, 3.436], [4.765, 1.204, 2.397], [2.282, 0.792, 3.145], [1.527, 6.39, 3.291], [0.151, 7.86, 5.662], [8.515, 6.619, 4.544], [5.833, 8.621, 8.881]], "Si": [[4.136, 4.493, 8.041], [5.9, 0.729, 1.283], [8.87, 5.159, 5.3], [7.142, 8.763, 7.857], [2.053, 4.698, 10.268], [7.113, 2.878, 6.002], [10.491, 9.74, 0.977], [8.219, 2.199, 0.523]], "Y": [[0.714, 6.886, 1.209], [9.558, 8.757, 4.165], [10.547, 8.582, 8.284], [8.274, 5.269, 0.135], [2.846, 2.474, 1.832], [4.531, 6.575, 5.537], [4.029, 1.672, 6.607], [5.779, 3.354, 3.27], [0.426, 1.899, 9.613]]}}, "run_times": ["melt and quench on the learned potential PET-MAD-S 1.6 (with VASP's single points, to correct its pressure), 6 runs (101 atoms): 5,974 to 10,337 s each on 4 vCPUs (AMD EPYC).", "r²SCAN+rVV10 relaxation in VASP, 6 runs (101 atoms): 257 to 707 s each on 16 vCPUs (AMD EPYC, Intel Xeon).", "r²SCAN response to a field in VASP, 4 runs (101 atoms): 917 to 1,513 s each on 16 vCPUs (AMD EPYC, Intel Xeon).", "r²SCAN+rVV10 force constants in VASP, 4 runs (101 atoms): 419 to 856 s each on 16 vCPUs (AMD EPYC, Intel Xeon).", "r²SCAN+rVV10 elastic constants in VASP, 6 runs (101 atoms): 829 to 1,593 s each on 16 vCPUs (AMD EPYC, Intel Xeon).", "HSE06 levels in VASP, 4 runs (101 atoms): 147 to 247 s each on 16 vCPUs (AMD EPYC, Intel Xeon).", "r²SCAN optical spectrum in VASP, 4 runs (101 atoms): 618 to 956 s each on 16 vCPUs (AMD EPYC)."]}